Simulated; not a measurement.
{"formula": "Cu2ZnSiS4", "space_group": "Pmn2_1", "property": "lattice thermal conductivity", "of": {"temperature_K": 600}, "method": {"name": "the phonons' Boltzmann equation with three-phonon, four-phonon and isotope scattering, and wave-like tunnelling between branches, on forces from r²SCAN", "program": "The DFT code, phono3py 4.13 and FourPhonon 1.3, with our own scripts for the force constants", "known_error": "In our test of r²SCAN near 300 K on 7 crystals with such strongly damped phonons, it was typically a factor of 1.4 from the measured value, and mostly too low."}, "notes": ["The conductivity is a mean over directions, for the perfect lattice as it is at 0 K, whether or not that survives to this temperature.", "The force constants were fitted to the forces in 86 randomly displaced supercells, with Born charges found by perturbation theory with r²SCAN.", "The strongest bonds set the cubic forces' share, which says little of a loosely held atom.", "The carriers' medians are weighted by the heat that each mode carries, and that of the free path needn't be the product of the other two. These medians follow whichever modes still carry the heat, so more scattering can raise them.", "Branches are counted from the lowest at each wavevector.", "The phonons' mesh has 441 wavevectors, and a listed mode's share of the heat is that of all its equivalent wavevectors together. The modes nearest Γ also stand for the longer waves that the mesh misses, so their shares, and those of the lowest frequencies, depend on the mesh. The four-phonon rates are sampled at random, so the lifetime and share of a mode that is scattered mostly that way can be far off.", "Tunnelling between branches is in the conductivity, and is left out of the shares of the heat and of the medians. Tunnelling isn't calculated again for any figure in grains, with one isotope or without four-phonon scattering.", "The grains' walls are taken to scatter every phonon.", "Wavevectors q are in the reciprocal axes of the conventional cell.", "The remaining notes are on the crystal's structure and ground state.", "r²SCAN puts Cu's and Ag's filled d levels too high, so such a compound's gap is typically 0.6 to 1.1 eV too narrow, and can close."], "caution": "Some of these results are doubtful; see the notes after them.", "structure": {"cell": {"a": 7.311, "b": 6.411, "c": 6.116}, "sites": [["Cu", "4b", 0.248, 0.1718, 0], ["Zn", "2a", 0, 0.3482, 0.4907], ["Si", "2a", 0, 0.6703, 0.9897], ["S", "2a", 0, 0.3554, 0.8739], ["S", "2a", 0, 0.6803, 0.3405], ["S", "4b", 0.2371, 0.8341, 0.8712]], "relaxed_in": "r²SCAN", "starting_structure": "a measured one from the Crystallography Open Database"}, "values": {"conductivity_W_per_m_K": 3.4, "conductivity_by_axis_W_per_m_K": {"a": 3.5, "b": 3.0, "c": 3.7}, "isotopically_pure_conductivity_W_per_m_K": 3.4, "conductivity_in_100_nm_grains_W_per_m_K": 1.8, "lattice_thermal_diffusivity_mm2_per_s": 1.5, "isochoric_heat_capacity_MJ_per_m3_K": 2.23, "heat_carriers": {"median_free_path_nm": 86, "median_speed_km_per_s": 2.7, "median_lifetime_ps": 25, "percent_of_heat_capacity_that_carries_half_the_heat": 0.23}, "frequency_below_which_heat_is_carried_cm-1": {"50%": 40, "90%": 64}, "percent_of_heat_by_frequency_cm-1": {"0 to 20": 16, "20 to 30": 16, "30 to 40": 21, "40 to 50": 19, "50 to 60": 14, "60 to 70": 7, "70 to 80": 3, "over 80": 5}, "percent_of_heat_by_branch": {"1": 36, "2": 34, "3": 23, "4": 1, "5": 1, "6": 0, "7 to 48": 4}, "modes_that_carry_the_most_heat": [{"branch": 3, "at": "q = (0, 0, 1/9)", "equivalent_wavevectors": 2, "frequency_cm-1": 40, "speed_km_per_s": 6.3, "lifetime_ps": 36, "percent_of_heat": 4.7}, {"branch": 1, "at": "q = (1/7, 0, 0)", "equivalent_wavevectors": 2, "frequency_cm-1": 19, "speed_km_per_s": 2.8, "lifetime_ps": 160, "percent_of_heat": 4.6}, {"branch": 2, "at": "q = (1/7, 0, 0)", "equivalent_wavevectors": 2, "frequency_cm-1": 20, "speed_km_per_s": 3.0, "lifetime_ps": 130, "percent_of_heat": 4.2}, {"branch": 1, "at": "q = (0, 0, 1/9)", "equivalent_wavevectors": 2, "frequency_cm-1": 16, "speed_km_per_s": 2.6, "lifetime_ps": 160, "percent_of_heat": 3.7}, {"branch": 2, "at": "q = (0, 0, 1/9)", "equivalent_wavevectors": 2, "frequency_cm-1": 16, "speed_km_per_s": 2.6, "lifetime_ps": 160, "percent_of_heat": 3.6}, {"branch": 1, "at": "q = (0, 1/7, 0)", "equivalent_wavevectors": 2, "frequency_cm-1": 21, "speed_km_per_s": 2.8, "lifetime_ps": 96, "percent_of_heat": 3.3}, {"branch": 3, "at": "q = (1/7, 0, 1/9)", "equivalent_wavevectors": 4, "frequency_cm-1": 50, "speed_km_per_s": 5.3, "lifetime_ps": 19, "percent_of_heat": 3.3}, {"branch": 2, "at": "q = (0, 1/7, 0)", "equivalent_wavevectors": 2, "frequency_cm-1": 22, "speed_km_per_s": 2.7, "lifetime_ps": 96, "percent_of_heat": 3.2}], "heat_capacity_weighted_anharmonic_linewidth_percent_of_frequency": 5.3, "cubic_forces_at_classical_thermal_displacements_percent_of_harmonic": 28, "four_phonon_percent_of_heat_carrying_phonons_scattering": 22, "tunnelling_percent_of_conductivity": 7}, "ground_state": {"method": "r²SCAN", "program": "dft", "energy_above_hull_meV_per_atom": 0, "magnetic_order": "none"}, "notes_on_the_results": {"notes": ["The conductivity would be 29% higher without four-phonon scattering, and unchanged in the relaxation-time approximation.", "Our own correction for the longest sound waves, which phono3py's mesh samples poorly, gives 21% of the conductivity.", "At 600 K its phonons are strongly damped. Heat then also shifts their frequencies, which is left out, and can change the value by a third or more.", "A separate calculation of its harmonic spectrum, by frozen waves, found no imaginary mode at its own wavevectors."]}, "run_times": {"this_property": ["Drawing of randomly displaced supercells: 2 s on 4 vCPUs (AMD EPYC).", "r²SCAN single point, 90 runs: from 12 s (48 atoms, 2×2×2 k-mesh) to 2.3 min (80 atoms, 2×2×2 k-mesh) on 16 vCPUs, summing to 47 min.", "r²SCAN DFPT permittivity and Born charges with their ground state (16 atoms, 54 k-points, 360-point k-mesh for the field's response in a reduced basis): 7.2 min on 16 vCPUs (Intel Xeon).", "phono3py and FourPhonon, phonon Boltzmann transport with three-phonon scattering and randomly sampled four-phonon processes, after a fit of force constants to given forces (16 atoms, 441 three-phonon q-points): 4.9 min on 16 vCPUs (AMD EPYC).", "Together these used 16 vCPU-hours."]}}